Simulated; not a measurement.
{"property": "core-level binding energies and their shifts (XPS)", "surface": "fluorinated wurtzite ZnO(10-10), with 11.9 F per nm²", "species": "InMe3 (trimethylindium), after a reaction on the surface. It is split into C2H6In (bonded to the surface's F and O) and CH3 (bonded to the surface's Zn). Within the adsorbate 1 In–C bond opened. Within the slab 1 Zn–O and 1 Zn–F bonds opened and 1 Zn–F and 1 Zn–O bonds formed.", "structure_from": "r²SCAN+rVV10 in our DFT code relaxed it, after a search with a learned potential. That search was for the whole adsorbate and met this product on the way, so other products may lie lower, and the barrier to it wasn't calculated.", "series": ["Core levels of the products of the adsorption of the compounds MMe3 on fluorinated wurtzite ZnO(10-10), with 11.9 F per nm², changing the central atom M", "Core levels of the products of the adsorption of InMe3 on fluorinated crystalline oxides, changing the oxide", "Core levels of the products of the adsorption of InMe3 on wurtzite ZnO(10-10), changing how the surface is ended"], "slab": "The slab was cut from the bulk crystal, with 4 bilayers, of which the lowest 2 are held. Some of the top layer's O were each exchanged for two F, at places that were sought with the learned potential PET-MAD and ranked in r²SCAN+rVV10. That layer is an oxyfluoride, with about a quarter of the F below the surface. Its back has the same ending, which is held too. Here its cell has 32 F, 64 Zn, 48 O, In, 3 C and 9 H in all, on 1.34 nm², which makes 0.75 of the added species per nm². The clean face is metastable, as a rearranged form of a slab of 144 atoms lies about 1.6 eV lower in r²SCAN+rVV10.", "definition": "A binding energy is the energy that takes one electron out of that atom's core shell, with the other electrons relaxed and the nuclei held, as in the main line of an X-ray photoelectron spectrum (XPS). It counts from the clean face's vacuum level, with the substrate's own lines held where they are on the clean face, as spectra are aligned in practice. A measured spectrum counts from the sample's Fermi level, and so lies several eV lower, so it's the distances between the lines here, the substrate's included, that compare with one. A shift is this line less the other, so that a positive one is a higher binding energy. Its initial-state part is the change in the depth of the shell's Kohn–Sham level without a hole, and its final-state part is the rest, which is negative where the hole is better screened. Satellites, multiplets and vibrations are left out.", "method": "Plane-wave PAW DFT in VASP 6.6.1, in r²SCAN, HSE06 and PBEsol, all on that one structure, with a cutoff of 450 eV, real-space projectors, Gaussian smearing of 0.05 eV, the Γ point, and the Coulomb kernel cut off across the vacuum. The PAW files are F, Zn, O, In_d, C and H. Each energy is the difference of two self-consistent total energies, with and without the hole (ΔSCF). The hole is spherical and has no spin, and the rest of the core is frozen. The runs have no spin. The electron leaves the slab. Our own classical correction turns the thin slab, with a hole in every cell, into a thick solid with one hole. It treats the hole as a charge in a layered dielectric (after Komsa and Pasquarello, Phys. Rev. Lett. 110, 095505, 2013), whose permittivity is the slab's own answer to a field in r²SCAN. With a hole the bands' fillings are held, with few or no empty bands, so VASP's warnings of too few bands and of their order are expected. The energy is minimised until a step gains under 3 meV, or for at most 16 steps (twice, if those still gain over 30), in PBEsol from the ground state's orbitals, and then in each other functional from the last one's. That aims at the state which grows out of the ground state, though where the hole pulls an empty level down, electrons can drift into it. Charges are Bader's, from critic2, and count the hole's own. They're only a rough guide to a shift, since a hole makes its atom's basin swell, and the border between two atoms of one element moves easily. So a species' gain of Bader electrons overstates what the hole draws from the slab, most of all where its atom is bonded to the surface. A bond here is a distance within about 0.4 Å of the sum of two covalent radii.", "scale": "The calculation gives only differences, so each functional is made to match one measured line of each element, which no shift depends on: In 3d5/2 at 443.9 eV from the Fermi level in indium (as given by the X-Ray Data Booklet), with HSE06 made to match r²SCAN on InMe3 gas instead; C 1s at 290.84 eV in CH4 gas (as given by Wang and Chong, 2025); O 1s at 539.9 eV in H2O gas (as given by Ozaki et al., 2016); Zn 2p3/2 at 1021.8 eV from the Fermi level in zinc (as given by the X-Ray Data Booklet), with HSE06 made to match r²SCAN on ZnMe2 gas instead; F 1s at 694.31 eV in HF gas (as given by Beach, 1985). ", "known_errors": "Our lab check was on OH, water and small molecules on oxides, half of them on TiO₂. r²SCAN missed 14 measured shifts between two lines of one element in one sample by 0.30 eV on average, or 11% of their mean size (HSE06 by 0.31 eV and PBEsol by 0.29 eV), and by 1.1 at most, and had the right sign in 14 of the 14 of 0.2 eV or more. It missed 4 distances between lines of unlike elements by 0.34 eV on average, or 0.16% (HSE06 by 0.26 eV and PBEsol by 0.53 eV), and by 0.5 at most. That met our own marks. It had no case like this one, with such a species on this sort of substrate, so these values' errors may be larger. The scale of In and Zn is set in a metallic crystal, and carries over to other materials less well. On such scales r²SCAN's binding energies of gases were off from measurements by -0.1 to +0.1 eV for Sn, -1.2 to -0.3 eV for Ti, -1.1 to -0.3 eV for Cr, +0.3 to +0.4 eV for Fe and +0.2 to +0.9 eV for Co (at most 0.3%), and no other element was tested. A distance between such a line and another element's has that error too, and shifts between like compounds should be surer. On the molecules by which we chose the PAW files, r²SCAN's shifts differed on average from those of all-electron PySCF, whose whole core relaxes, by 0.04 eV for In (2%; 3 molecules; 0.08 eV in the final-state part alone), 0.05 eV for C (1%; 10 molecules; 0.03 eV in the final-state part alone), 0.03 eV for O (2%; 8 molecules; 0.05 eV in the final-state part alone), 0.14 eV for Zn (6%; 3 molecules; 0.29 eV in the final-state part alone) and 0.03 eV for F (3%; 8 molecules; 0.01 eV in the final-state part alone). In tests on a few insulators and semiconductors, a line moved by 0.03 eV on average and 0.16 at most with the holes twice as far apart, at the same coverage (21 holes, in PBEsol); by 0.03 eV on average and 0.10 at most with a thicker slab (9 holes, in PBEsol); by 0.01 eV on average and 0.08 at most with a finer k-mesh (15 holes, in PBEsol); by 0.03 eV on average and 0.13 at most with a cutoff of 600 eV and exact projectors (9 holes, in r²SCAN). Between our thin slabs of one compound, the distance of the substrate's own lines from each other varies by up to about 0.4 eV (0.7 in SrTiO₃). No shift of a surface species from a free molecule was checked against measurements, and such a one also has the error of the face's vacuum level. The lines are for this coverage, and include the field of the species in the other cells. In three PBEsol tests outside metals, a quarter of the coverage moved a line by 0.14 to 0.37 eV, or 14 to 27% of the species' change to the vacuum level. A line also depends on its structure: bonds 0.02 Å shorter moved one molecule's Hf 4f by 0.22 eV.", "not_calculated": "The lines of 4 further sorts of atom in or beside the species.", "substrate": {"about": "Its own lines are of a hole on one atom near the clean slab's middle, which is only 6 Å under its outermost atoms, moved by their initial-state shifts to the mean of that element's atoms there.", "binding_energy_eV": {"Zn 2p3/2": {"r²SCAN": 1027.9, "HSE06": 1028.14, "PBEsol": 1027.7}, "O 1s": {"r²SCAN": 537.17, "HSE06": 537.24, "PBEsol": 537.19}}, "standard_deviation_of_those_atoms'_levels_in_r²SCAN_eV": {"Zn": 0.08, "O": 0.09}, "electronic_permittivity_in_the_slab's_middle_in_r²SCAN": 4.3, "change_of_the_vacuum_level_from_the_clean_face's_in_r²SCAN_eV": -0.89}, "lines": [{"line": "In 3d5/2", "atom": "In1", "which_is": "In in C2H6In, bonded to 2 C, and to O and F of the surface", "atoms_like_it_with_itself": 1, "bond_lengths_ang": {"C": [2.13, 2.15], "surface O": [2.22], "surface F": [2.32]}, "height_over_the_clean_face's_outermost_heavy_atom_ang": 0.5, "binding_energy_eV": {"r²SCAN": 451.31, "HSE06": 451.42, "PBEsol": 451.12}, "shifts": [{"from": "free InMe3's In bonded to 3 C", "eV": {"r²SCAN": 0.82, "HSE06": 0.93, "PBEsol": 0.62}, "initial-state_part_in_r²SCAN_eV": 1.9, "final-state_part_in_r²SCAN_eV": -1.08}], "in_r²SCAN": {"bader_charge_without_and_with_the_hole_e": [1.4, 1.8], "species'_gain_of_bader_electrons_with_the_hole": 0.21, "correction_for_the_hole's_images_already_included_eV": 2.82}}, {"line": "C 1s", "atom": "C2", "which_is": "C in CH3, bonded to 3 H, and to Zn of the surface", "atoms_like_it_with_itself": 1, "bond_lengths_ang": {"H": [1.09, 1.09, 1.09], "surface Zn": [1.92]}, "height_over_the_clean_face's_outermost_heavy_atom_ang": 1.2, "binding_energy_eV": {"r²SCAN": 289.89, "HSE06": 289.96, "PBEsol": 289.89}, "shifts": [{"from": "free InMe3's C bonded to 3 H and In", "eV": {"r²SCAN": 0.54, "HSE06": 0.58, "PBEsol": 0.41}, "initial-state_part_in_r²SCAN_eV": 1.44, "final-state_part_in_r²SCAN_eV": -0.9}], "in_r²SCAN": {"bader_charge_without_and_with_the_hole_e": [-0.37, -1.22], "species'_gain_of_bader_electrons_with_the_hole": 0.44, "correction_for_the_hole's_images_already_included_eV": 2.91}}, {"line": "C 1s", "atom": "C3", "which_is": "C in C2H6In, bonded to 3 H and In", "atoms_like_it_with_itself": 1, "bond_lengths_ang": {"H": [1.09, 1.09, 1.09], "In": [2.13]}, "height_over_the_clean_face's_outermost_heavy_atom_ang": 1.7, "binding_energy_eV": {"r²SCAN": 289.91, "HSE06": 290.05, "PBEsol": 289.92}, "shifts": [{"from": "free InMe3's C bonded to 3 H and In", "eV": {"r²SCAN": 0.56, "HSE06": 0.66, "PBEsol": 0.45}, "initial-state_part_in_r²SCAN_eV": 1.61, "final-state_part_in_r²SCAN_eV": -1.05}], "in_r²SCAN": {"bader_charge_without_and_with_the_hole_e": [-0.37, -1.21], "species'_gain_of_bader_electrons_with_the_hole": 0.16, "correction_for_the_hole's_images_already_included_eV": 2.97}}, {"line": "C 1s", "atom": "C4", "which_is": "C in C2H6In, bonded to 3 H and In", "atoms_like_it_with_itself": 1, "bond_lengths_ang": {"H": [1.09, 1.09, 1.09], "In": [2.15]}, "height_over_the_clean_face's_outermost_heavy_atom_ang": 0.6, "binding_energy_eV": {"r²SCAN": 290.1, "HSE06": 290.26, "PBEsol": 290.05}, "shifts": [{"from": "free InMe3's C bonded to 3 H and In", "eV": {"r²SCAN": 0.75, "HSE06": 0.87, "PBEsol": 0.58}, "initial-state_part_in_r²SCAN_eV": 1.97, "final-state_part_in_r²SCAN_eV": -1.22}], "in_r²SCAN": {"bader_charge_without_and_with_the_hole_e": [-0.5, -1.24], "species'_gain_of_bader_electrons_with_the_hole": 0.14, "correction_for_the_hole's_images_already_included_eV": 2.85}}, {"line": "O 1s", "atom": "O5", "which_is": "surface O bonded to 3 Zn, and to In of the species", "atoms_like_it_with_itself": 1, "bond_lengths_ang": {"Zn": [1.93, 1.94, 2.08], "species In": [2.22]}, "height_over_the_clean_face's_outermost_heavy_atom_ang": -1.7, "binding_energy_eV": {"r²SCAN": 537.04, "HSE06": 537.1, "PBEsol": 537.08}, "shifts": [{"from": "the substrate's own line", "eV": {"r²SCAN": -0.13, "HSE06": -0.14, "PBEsol": -0.11}, "initial-state_part_in_r²SCAN_eV": -0.21, "final-state_part_in_r²SCAN_eV": 0.08}], "in_r²SCAN": {"bader_charge_without_and_with_the_hole_e": [-1.25, -0.8], "correction_for_the_hole's_images_already_included_eV": 2.6}}, {"line": "Zn 2p3/2", "atom": "Zn6", "which_is": "surface Zn bonded to O and F, and to C of the species", "atoms_like_it_with_itself": 1, "bond_lengths_ang": {"O": [1.92], "F": [1.96], "species C": [1.92]}, "height_over_the_clean_face's_outermost_heavy_atom_ang": -0.1, "binding_energy_eV": {"r²SCAN": 1028.54, "HSE06": 1028.7, "PBEsol": 1028.35}, "shifts": [{"from": "the substrate's own line", "eV": {"r²SCAN": 0.64, "HSE06": 0.57, "PBEsol": 0.65}, "initial-state_part_in_r²SCAN_eV": 0.39, "final-state_part_in_r²SCAN_eV": 0.25}], "in_r²SCAN": {"bader_charge_without_and_with_the_hole_e": [1.04, 1.63], "correction_for_the_hole's_images_already_included_eV": 2.76}}, {"line": "F 1s", "atom": "F7", "which_is": "surface F bonded to 2 Zn, and to In of the species", "atoms_like_it_with_itself": 1, "bond_lengths_ang": {"Zn": [2.06, 2.14], "species In": [2.32]}, "height_over_the_clean_face's_outermost_heavy_atom_ang": -0.1, "binding_energy_eV": {"r²SCAN": 691.16, "HSE06": 691.16, "PBEsol": 690.99}, "in_r²SCAN": {"bader_charge_without_and_with_the_hole_e": [-0.79, -0.04], "correction_for_the_hole's_images_already_included_eV": 2.72}}, {"line": "Zn 2p3/2", "atom": "Zn8", "which_is": "surface Zn bonded to 2 O and 3 F", "atoms_like_it_with_itself": 1, "bond_lengths_ang": {"O": [1.94, 2.07], "F": [2.01, 2.07, 2.07]}, "height_over_the_clean_face's_outermost_heavy_atom_ang": -2.5, "binding_energy_eV": {"r²SCAN": 1028.43, "HSE06": 1028.7, "PBEsol": 1028.14}, "shifts": [{"from": "the substrate's own line", "eV": {"r²SCAN": 0.53, "HSE06": 0.56, "PBEsol": 0.44}, "initial-state_part_in_r²SCAN_eV": -0.05, "final-state_part_in_r²SCAN_eV": 0.58}], "in_r²SCAN": {"bader_charge_without_and_with_the_hole_e": [1.4, 1.99], "correction_for_the_hole's_images_already_included_eV": 2.53}}], "agreement_of_the_functionals": {"shifts_whose_sign_they_agree_on": 7, "shifts_whose_sign_they_disagree_on": 0, "their_mean_span": "0.17 eV, or 31% of the shifts' mean size"}, "clean_face's_top_atoms'_binding_energies_in_r²SCAN_eV": ["F bonded to 2 Zn, 0.0 Å deep: 690.70", "Zn bonded to 2 O and 2 F, 1.2 Å deep: 1028.17", "O bonded to 3 Zn, 1.8 Å deep: 536.53", "F bonded to 3 Zn, 1.9 Å deep: 691.98", "Zn bonded to 3 F and O, 1.4 Å deep: 1028.73", "Zn bonded to 3 O and F, 2.6 Å deep: 1027.94", "O bonded to 4 Zn, 2.6 Å deep: 536.99", "F bonded to 2 Zn, 0.6 Å deep: 691.15"], "structure": {"about": "In Å, with z along the outward normal. The atoms with lines are numbered, and the rest of the species and the slab's nearest atoms follow.", "cell_ang": [[12.903, 0.0, 0.0], [0.0, 10.392, 0.0], [0.0, 0.0, 26.0]], "atoms": ["In1 0.00 0.00 0.00", "C2 -1.66 4.02 0.77", "C3 -1.64 -0.57 1.23", "C4 1.76 1.22 0.17", "O5 -0.30 -0.32 -2.18", "Zn6 -0.45 4.70 -0.55", "F7 1.17 -1.94 -0.53", "Zn8 -1.84 0.59 -2.93", "H 2.30 0.92 1.08", "H 1.49 2.27 0.27", "H 2.45 1.04 -0.66", "H -1.60 -1.63 1.44", "H -2.57 -0.34 0.71", "H -1.60 0.00 2.16", "H -1.56 2.94 0.88", "H -1.42 4.49 1.73", "H -2.70 4.25 0.55", "O -0.35 5.86 -2.09", "Zn 1.15 0.59 -3.09", "F 1.46 4.25 -0.73", "F -3.58 -0.36 -2.56", "Zn 2.77 -2.16 -1.80", "O -1.88 0.04 -4.92", "F -2.01 2.59 -3.40", "F -2.40 1.58 -1.20", "Zn -0.29 -2.39 -2.03", "F 2.95 -0.25 -2.45", "Zn 2.73 3.16 -1.75", "F -2.03 -2.44 -0.99", "O 1.45 -2.69 -3.10", "F 4.46 2.91 -0.99", "F -5.12 3.09 -0.52", "Zn -3.69 2.84 -1.79", "O 1.65 2.40 -3.11", "F -3.44 4.87 -2.36", "Zn -1.80 5.56 -3.24", "O 1.30 -0.07 -4.96", "Zn 1.27 5.74 -3.12", "F -2.02 7.60 -3.46", "Zn -3.74 -2.22 -1.77", "F 4.43 -2.40 -0.95"]}, "run_times": ["the ground state of a slab in VASP, in PBEsol and then r²SCAN and then HSE06, with its answer to a field (157 atoms): 3,479 s on 16 vCPUs (Intel Xeon).", "a core hole of a slab in VASP, in PBEsol and then r²SCAN and then HSE06, 8 runs (157 atoms): 2,969 to 3,882 s each on 16 vCPUs (AMD EPYC, Intel Xeon)."]}